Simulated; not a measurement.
{"formula": "LaNi", "space_group": "Cmcm", "property": "relaxed structure and ground state", "method": {"name": "optB88-vdW", "program": "VASP 6.6.1", "in_general": "The crystal is relaxed with density functional theory in VASP, a plane-wave PAW code, using optB88-vdW, a nonlocal van der Waals functional, with spin. DFT starts from a learned potential's guess (PET-MAD or PET-OMat) where that lies near the starting structure, and from the starting structure too where the guess goes far. A few collinear magnetic orders are tried wherever a moment survives, and the relaxation keeps the starting symmetry unless such an order lowers it. All this is at 0 K, for perfectly ordered crystals, without zero-point energy, spin–orbit coupling or a Hubbard U. VASP gives the energies, forces and stresses, and our own optimiser moves the atoms and the cell, with the stress corrected for the finite cutoff."}, "structure": {"cell": {"a": 3.84, "b": 10.831, "c": 4.367}, "sites": [["La", "4c", 0, 0.1341, 0.25], ["Ni", "4c", 0, 0.4203, 0.25]], "relaxed_in": "optB88-vdW", "starting_structure": "a calculated one from the Materials Project", "before_relaxation": {"space_group": "Cmcm", "cell": {"a": 3.81, "b": 10.904, "c": 4.363}, "sites": [["La", "4c", 0, 0.1335, 0.25], ["Ni", "4c", 0, 0.4272, 0.25]]}}, "values": {"volume_Å3_per_atom": 22.71, "density_g_per_cm3": 7.23, "formation_energy_eV_per_atom": -0.399, "band_gap_eV": 0.0, "magnetic_order": "none"}, "notes_on_the_results": {"notes": ["Relaxed LaNi: space group Cmcm, 4 atoms in the primitive cell, 22.71 Å³ per atom, 7.23 g/cm³", "Neighbours: La has 7 Ni (4 at 2.97, 2 at 3.01 and 1 at 3.10 Å) and 8 La (2 at 3.63 and 6 at 3.84 Å). Ni has 2 Ni at 2.78 Å and 7 La (4 at 2.97, 2 at 3.01 and 1 at 3.10 Å).", "Formation energy: −0.399 eV per atom, from double hcp La (space group P6_3/mmc) and ferromagnetic fcc Ni (space group Fm-3m).", "Magnetism: no moments. No lower state came from starting with parallel or opposed spins.", "Band gap (optB88-vdW): none, so it is a metal. The density of states at the Fermi level, averaged over about 0.1 eV, is 0.82 per eV per atom."]}, "run_times": {"this_calculation": ["VASP, optB88-vdW single point, 10 runs (light settings): from 46 s (4 atoms, 240 k-points) to 5.5 min (8 atoms, 120 k-points, spin-polarised) on 16 vCPUs, summing to 27 min.", "The learned potential PET-OMat, finite-difference Hessian to precondition DFT's relaxation, 2 runs (4 atoms): 10 to 12 s each on 4 vCPUs (AMD EPYC).", "VASP, optB88-vdW relaxation, 2 runs (4 atoms): 5.1 min (200 k-points, 7 steps) and 13 min (1,200 k-points, 5 steps) on 16 vCPUs.", "VASP, optB88-vdW single point with band energies (4 atoms, 480 k-points, bands at 238 k-points): 3.3 min on 16 vCPUs (AMD EPYC).", "Together these used 13 vCPU-hours."]}}